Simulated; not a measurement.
{"formula": "CsCuAmS3", "space_group": "Cmcm", "property": "plasma frequency and Fermi velocity", "method": {"name": "r²SCAN+rVV10", "program": "The DFT code and BoltzTraP2 26.3.1", "known_error": "In our tests on 28 metals, its plasma frequencies missed the measured ones by 13% in the median and were mostly too high, most of all in the magnets Fe and FeSn, at 1.7 and 2.6 times the measured."}, "notes": ["BoltzTraP2 interpolated the bands from 5783 irreducible k-points. The sums over the Fermi surface are at 300 K, without spin–orbit coupling. The plasma frequency is Drude's, unscreened. All electrons are taken to have one mean free path λ, which isn't calculated. Correlations that make electrons heavier are left out.", "In reality an actinide's 5f bands are much changed by spin–orbit coupling and by correlation, which are left out, so these figures are only a rough guide wherever those bands reach the Fermi level.", "These are the figures of the magnetic order that is given, and can change much with that order.", "The remaining notes are on the crystal's structure and ground state.", "Nearly all the compounds of Am from which the hull is built are copies of like elements' compounds, so a missing competing phase is likelier than usual.", "A partly filled 5f shell has several states in r²SCAN, and a calculation can end in one that is up to 0.1 eV per atom above the lowest, with another gap and another ranking of the magnetic orders. In our tests against measurement, r²SCAN bound trivalent americium too weakly, by about 0.8 eV for each Am atom, and tetravalent by 0.4. So it can make americium divalent where it really isn't.", "The ground state's moments on americium are the spins alone, without the orbital moments that spin–orbit coupling brings. In trivalent americium, the usual kind, the orbital moment cancels the spin, so americium may really have no moment.", "r²SCAN puts the filled 5f levels of americium too high and the empty ones too low, which can close a gap, and then makes its magnetic order unreliable.", "r²SCAN+rVV10 can give a metal moments that are too large, or that the real one lacks, and can choose the wrong order."], "caution": "The crystal's structure or ground state is in some doubt; see the notes after the results.", "values": {"plasma_frequency_eV": 1.56, "rms_fermi_velocity_1e5_m_per_s": 2.44, "resistivity_times_mean_free_path_1e-16_ohm_m2": 54.4, "lowest_plasma_frequency_eV": 0.24, "highest_plasma_frequency_eV": 2.08, "resistivity_times_mean_free_path_along_best_axis_1e-16_ohm_m2": 32.1, "resistivity_times_mean_free_path_along_worst_axis_1e-16_ohm_m2": null, "spin_polarisation_of_current_percent": 100}, "structure": {"cell": {"a": 3.98, "b": 15.099, "c": 10.357}, "sites": [["Cs", "4c", 0, 0.2623, 0.25], ["Cu", "4c", 0, 0.5397, 0.25], ["Am", "4a", 0, 0, 0], ["S", "4c", 0, 0.9517, 0.25], ["S", "8f", 0, 0.3844, 0.5611]], "relaxed_in": "r²SCAN+rVV10", "starting_structure": "a guess, made by putting other elements into another crystal's structure, with its cell estimated from like compounds, by learned potentials and a fit to DFT's volumes"}, "ground_state": {"method": "r²SCAN+rVV10", "program": "dft", "energy_above_hull_meV_per_atom": 0, "magnetic_order": "ferromagnetic", "kind_of_order_is_decided_in_this_method": false}, "notes_on_the_results": {"notes": ["The plasma frequency is 2.08 eV along c, 1.70 along a and 0.24 along b, with a root mean square of 1.56.", "The resistivity times λ is 32.1 × 10⁻¹⁶ Ω m² along c, 42.8 along a and 1700 along b, with a harmonic mean of 54.4. A product of over 999 isn't given as a value, since it is only rough, and the k-mesh's noise can make it far too low.", "The mean plasma frequency is 1.56 eV for the majority spin and 0.00 eV for the minority spin, which add in squares. In these sums the two spins have 0.40 and 0.00 states per eV and atom. With one relaxation time, the current's spin polarisation is 100%, in favour of the majority spin.", "The remaining notes are on the crystal's structure and ground state.", "The magnetic order is undecided, since the lowest states are too close to rank with confidence."]}, "run_times": {"this_property": ["r²SCAN+rVV10 single point with band energies, 27 runs (12 atoms, 320 k-points, spin-polarised): from 95 s (bands at 64 k-points) to 4.6 min (bands at 482 k-points) on 16 vCPUs, summing to 78 min.", "BoltzTraP2, band interpolation and Boltzmann transport, 5 runs (12 atoms): from 3 s (11 bands, 64 irreducible k-points) to 23 s (12 bands, 2,085 irreducible k-points) on 4 vCPUs (Intel Xeon), summing to 40 s.", "BoltzTraP2, band interpolation and Boltzmann transport (12 atoms, 12 bands, 5,783 irreducible k-points): 2.4 min on 32 vCPUs (AMD EPYC).", "Together these used 22 vCPU-hours."]}}